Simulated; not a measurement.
{"formula": "YZr2B6", "space_group": "P6/mmm", "property": "electric field gradients and quadrupole couplings", "method": {"name": "r²SCAN", "program": "dft", "known_error": "In our tests on 74 crystals, 83 quadrupole couplings of various elements lay typically 10% from the measured ones, and within 25% four times in five, though small ones can be far off."}, "notes": ["The gradients are for atoms at rest. Vzz is the tensor's principal value of largest size. A coupling is the size of eQVzz/h, for the isotope's tabulated quadrupole moment Q (Stone, IAEA, INDC(NDS)-0833, 2021)."], "caution": "Some of these results are doubtful; see the notes after them.", "structure": {"cell": {"a": 5.561, "c": 3.645}, "sites": [["Y", "1a", 0, 0, 0], ["Zr", "2c", "1/3", "2/3", 0], ["B", "6k", 0.3379, 0, 0.5]], "relaxed_in": "r²SCAN", "starting_structure": "a calculated one from the Alexandria database"}, "values": {"sites": {"Y": {"Vzz_1e21_V_per_m2": 1.62, "asymmetry": 0.0}, "Zr": {"Vzz_1e21_V_per_m2": 3.88, "asymmetry": 0.0, "isotope": "91Zr", "quadrupole_coupling_size_MHz": 16.5, "highest_NQR_line_MHz": 4.96}, "B": {"Vzz_1e21_V_per_m2": -0.3, "asymmetry": 0.4, "Vzz_axis": "at right angles to c (towards a neighbouring B)", "isotope": "11B", "quadrupole_coupling_size_MHz": 0.294, "highest_NQR_line_MHz": 0.151}}}, "ground_state": {"method": "r²SCAN", "program": "dft", "energy_above_hull_meV_per_atom": 18, "magnetic_order": "none"}, "notes_on_the_results": {"notes": ["By Löwdin's projections, B's p orbital along the axis of Vzz holds 0.85 electrons, and the two across it 0.87 each on average. These counts move charge from anions to cations, so they compare only between sites with like neighbours, and to about 0.03 electron. In our tests an imbalance of under 0.2 electron followed the gradient poorly.", "At Y and Zr, a coarser mesh of k-points may change the gradient by up to a quarter, or by 0.04 × 10²¹ V/m² where it is small."]}, "run_times": {"this_property": ["r²SCAN single point with electric field gradients (9 atoms, 4,950 k-points): 7 s on 16 vCPUs (AMD EPYC).", "r²SCAN single point with electric field gradients (9 atoms, 2,592 k-points): 13 s on 4 vCPUs (AMD EPYC).", "r²SCAN single point (9 atoms, 1,134 k-points): 5 s on 4 vCPUs (AMD EPYC).", "Together these used 3.1 vCPU-minutes."]}}